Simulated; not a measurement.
{"formula": "BaCaCuF6", "space_group": "Imma", "property": "electric field gradients and quadrupole couplings", "method": {"name": "r²SCAN+U (U = 3 eV on Cu)", "program": "dft", "known_error": "In our tests on 74 crystals, none a known magnet or with a U, 83 quadrupole couplings lay typically 10% from the measured ones, but small ones can be far off, and in four salts with nearly degenerate d orbitals Fe's Mössbauer splittings were mostly 1.6 to 3 times too large."}, "notes": ["The gradients are for atoms at rest. Vzz is the tensor's principal value of largest size. A coupling is the size of eQVzz/h, for the isotope's tabulated quadrupole moment Q (Stone, IAEA, INDC(NDS)-0833, 2021). A site's number counts its element's sites in the structure's order.", "The gradients are those of the magnetic state, whose order, uneven filling of the orbitals or slight distortion can give a site a gradient or an asymmetry that the structure's symmetry forbids. Where it makes a site's atoms differ, the largest is given. An NQR line leaves out the hyperfine field of that order, which would split it.", "The remaining notes are on the crystal's structure and ground state.", "In our tests on five chlorides and bromides, the gap in r²SCAN with a U was up to 1.5 eV too narrow. We have tested no fluoride, whose gap may be several eV too narrow.", "r²SCAN+U can choose the wrong magnetic order, or give one to a crystal that really has none."], "caution": "Some of these results are doubtful; see the notes after them.", "values": {"sites": {"Ba": {"Vzz_1e21_V_per_m2": -10.8, "asymmetry": 0.86, "isotope": "137Ba", "quadrupole_coupling_size_MHz": 61.5, "highest_NQR_line_MHz": 34.4}, "Ca": {"Vzz_1e21_V_per_m2": -3.43, "asymmetry": 0.94, "isotope": "43Ca", "quadrupole_coupling_size_MHz": 3.38, "highest_NQR_line_MHz": 0.656}, "Cu": {"Vzz_1e21_V_per_m2": -26.3, "asymmetry": 0.01, "Vzz_axis": "at 88° to its shortest bond (to F)", "isotope": "63Cu", "quadrupole_coupling_size_MHz": 140, "highest_NQR_line_MHz": 69.9}, "F1": {"Vzz_1e21_V_per_m2": 1.46, "asymmetry": 0.49}, "F2": {"Vzz_1e21_V_per_m2": -0.25, "asymmetry": 0.57}, "F3": {"Vzz_1e21_V_per_m2": 5.94, "asymmetry": 0.18}}}, "structure": {"cell": {"a": 7.216, "b": 7.332, "c": 9.971}, "sites": [["Ba", "4e", 0, 0.25, 0.664], ["Ca", "4c", 0.25, 0.25, 0.25], ["Cu", "4a", 0, 0, 0], ["F", "4e", 0, 0.25, 0.1133], ["F", "4e", 0, 0.25, 0.3916], ["F", "16j", 0.1896, 0.0507, 0.8679]], "relaxed_in": "r²SCAN+U (U = 3 eV on Cu)", "starting_structure": "a calculated one from the Alexandria database"}, "ground_state": {"method": "r²SCAN+U", "program": "dft", "energy_above_hull_meV_per_atom": 64, "magnetic_order": "antiferromagnetic"}, "notes_on_the_results": {"notes": ["Among the atoms of Cu, Vzz lies along 2 different directions.", "By Löwdin's projections, Cu's d orbitals hold 9.16 electrons, and dxy + dx²−y² − (dxz + dyz)/2 − dz² is −0.78, with z along the axis of Vzz. These counts move charge from anions to cations, so they compare only between sites with like neighbours, and to about 0.03 electron. A positive imbalance makes Vzz more positive, but uneven p orbitals, which aren't counted, often outweigh it.", "Where the asymmetry is near 1, Vzz's sign and axis say little.", "The remaining notes are on the crystal's structure and ground state.", "The electrons with a U may settle in several states, and this is the lowest that a search found in this cell."]}, "run_times": {"this_property": ["r²SCAN+U single point with electric field gradients (18 atoms, 144 k-points, spin-polarised): 28 s on 16 vCPUs (AMD EPYC).", "r²SCAN+U single point (18 atoms, 144 k-points, spin-polarised): 26 s on 16 vCPUs (AMD EPYC).", "Together these used 14 vCPU-minutes."]}}